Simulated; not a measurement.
{"formula": "TaVFe2", "space_group": "P4/mmm", "property": "magnetic moments under pressure", "method": {"name": "r²SCAN, from cells of slightly less and more volume with the shape and atoms relaxed, at 0 K", "program": "dft", "known_error": "In our tests of r²SCAN on three strongly magnetic metals, the net moment's fall with pressure was within 12% of the measured one in two of them, but three times too small in YFe₂, and in 29 crystals whose d ln m/d ln V was 1 or more, another meta-GGA found no magnetic order in half, and typically differed by a factor of two in the rest."}, "notes": ["The values leave out spin–orbit coupling.", "The remaining notes are on the crystal's structure and ground state.", "r²SCAN puts the magnetic metals Cr, Fe and Co too low in energy beside many of their compounds, so one that has been made can seem unstable, most of all where that element is among its competing phases.", "r²SCAN can give a metal moments that are too large, or that the real one lacks, and can choose the wrong order."], "structure": {"cell": {"a": 2.969, "c": 6.128}, "sites": [["Ta", "1a", 0, 0, 0], ["V", "1b", 0, 0, 0.5], ["Fe", "2h", 0.5, 0.5, 0.2702]], "relaxed_in": "r²SCAN", "starting_structure": "a calculated one from the Alexandria database"}, "values": {"log_moment_slope_with_log_volume": 3.22, "hydrostatic_bulk_modulus_GPa": 142}, "ground_state": {"method": "r²SCAN", "program": "dft", "energy_above_hull_meV_per_atom": 108, "magnetic_order": "ferrimagnetic"}, "notes_on_the_results": {"notes": ["With 2% less and more volume (steps of 0.02 in ln V), and the shape and atoms relaxed, in the same magnetic order, the pressure changes by +2.99 and −2.67 GPa, which is a bulk modulus of 142 GPa. Each 1% of volume changes a by 0.37% and c by 0.26%.", "The integral of the spin density's size, which is 1.60 μB per atom, changes by −6.55% when squeezed and by +6.34% when stretched, so d ln m/d ln V is 3.22. The net moment changes by −0.062 and +0.069 μB per formula unit."]}, "run_times": {"this_property": ["r²SCAN relaxation in a fixed cell, 5 runs (4 atoms, 3,872 k-points, spin-polarised): from 9 s (1 step) to 21 s (3 steps) on 16 vCPUs (Intel Xeon), summing to 76 s."]}}